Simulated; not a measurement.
{"formula": "InGaP2", "space_group": "R3m", "property": "point defect", "of": {"defect": "interstitial P"}, "method": {"name": "HSE06 supercell at one k-point, with the atoms held where r²SCAN left them after a search in PBEsol, and corrected for its size", "program": "VASP 6.6.1, with our DFT code for the band gap and the permittivities, and pydefect 0.10.1 for the correction", "known_error": "This sort of defect wasn't checked systematically, but donors' levels deeper than 0.1 eV were 0.3 eV from measured ones on average, and anion vacancies' 0.5 eV."}, "notes": ["Charges from +1 to −3 were calculated, in a supercell of 48 atoms whose images lie 10.6 Å apart. There, at one mean-value k-point, away from Γ, VASP relaxed 16 defect structures with PBEsol, and then, with r²SCAN, the best at each charge that the defect held. A relaxation stops, often at its first step in the second functional, once it is predicted to gain under 4 meV more in the first or 8 meV in the second, and that gain is counted. One that runs out of steps may have up to 50 meV left. The size correction (after Kumagai and Oba) uses a static permittivity of 12.2 to 12.4 by axis.", "Each charge's spin was chosen at a k-point that splits degenerate levels, and in PBEsol unless another came close there, so a higher one may be the true one. Only its likeliest places were calculated, so a lower one may have been missed. Only the nearest neighbours are listed, so longer bonds may be left out."], "caution": "The crystal's structure or ground state is in some doubt; see the notes after the results.", "values": {"host_band_gap_eV": 1.49, "stable_charges": [1, 0, -1], "transition_levels": [{"charges": "+1/0", "above_valence_band_eV": 0.69, "below_conduction_band_eV": 0.79}, {"charges": "0/-1", "above_valence_band_eV": 1.1, "below_conduction_band_eV": 0.38}]}, "structure": {"cell": {"a": 4.014, "c": 19.761}, "sites": [["In", "3a", 0, 0, 0], ["Ga", "3a", 0, 0, 0.4997], ["P", "3a", 0, 0, 0.1293], ["P", "3a", 0, 0, 0.6187]], "relaxed_in": "r²SCAN", "starting_structure": "a calculated one from the Materials Project"}, "ground_state": {"method": "r²SCAN", "program": "our DFT code", "energy_above_hull_meV_per_atom": 42, "magnetic_order": "none"}, "notes_on_the_results": {"notes": ["VASP then ran HSE06 on four of the defect's structures and on the perfect cell, with the atoms held. Those are the states that were stable in r²SCAN or might become so, and the hybrid hasn't tested any other charge. The valence-band top is the perfect cell's highest level, moved by r²SCAN's step from its k-point to the true top, and the gap of 1.5 eV is HSE06's by our DFT code.", "As the Fermi level rises through the gap, the defect's charge goes from +1 to 0, then −1. (+1/0) lies 0.69 eV above the valence-band top and 0.79 eV below the conduction-band bottom. (0/−1) lies 1.10 eV above the valence-band top and 0.38 eV below the conduction-band bottom.", "Counting from the valence-band top, the study from r²SCAN's energies, in the same gap, has (+1/0) at 0.58 eV; (0/−1) at 1.08 eV.", "At a charge of −1, it has 1 P at 2.20 Å and 1 Ga at 2.23 Å, and one P atom has moved 0.9 Å away from it. At a charge of 0, with one unpaired electron and 53% of the atoms' spin on one P, it has 1 P at 2.12 Å and 1 Ga at 2.26 Å, and one P atom has moved 0.9 Å away from it. At a charge of +1, it has 2 P at 2.18 to 2.25 Å and 1 Ga at 2.24 Å, and one Ga atom has moved 0.9 Å away from it.", "The remaining notes are on the crystal's structure and ground state.", "Another structure of this formula, one from Alexandria in space group I-42d, lies 30 meV per atom below the crystal.", "At its size, the gap in r²SCAN is typically 20 to 40% too narrow, by our tests, and can be under half the real one."]}, "run_times": {"this_property": ["Our DFT code, r²SCAN single point (4 atoms, 108 k-points): 6 s on 4 vCPUs (AMD EPYC).", "Our DFT code, HSE06 single point with band energies (4 atoms, 196 k-points, bands at 1 k-point): 26 s on 16 vCPUs (AMD EPYC).", "Our DFT code, r²SCAN single point with band energies (4 atoms, 196 k-points, bands at 4 k-points): 5 s on 4 vCPUs (AMD EPYC).", "Our DFT code, r²SCAN DFPT Γ-point phonons, permittivity and Born charges with their ground state (4 atoms, 256 k-points, 864-point k-mesh for the density and further k-points of its own for the field's response): 25 s on 16 vCPUs (AMD EPYC).", "pydefect, finite-size charge corrections, 24 runs: 2 to 4 s each on 4 vCPUs, summing to 53 s.", "Its runs, timed or not, include those on the perfect crystal, and the semilocal search for the defect's structures."]}}